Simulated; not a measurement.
{"formula": "Mg3ZnO4", "space_group": "P-43m", "property": "surface energy and band edges", "of": {"face": "(1 1 0)", "terminations": ["Mg2O2, with MgZnO2 at 1.61 Å beneath it as cut", "MgZnO2, with Mg2O2 at 1.61 Å beneath it as cut"]}, "method": {"name": "r²SCAN on a slab, with HSE06 for the band edges that are marked so", "program": "dft", "known_error": "In our tests on ten faces, ionisation energies were on average 0.4 eV off in HSE06 and 0.8 in r²SCAN, and up to 1.1 and 1.7 too low (MgO), and seven faces' affinities 0.3 and 0.4 eV off on average, and up to 0.9 and 1.2; the surface energy is untested."}, "notes": ["The band edges are the crystal's own, and leave out the face's states in the gap, which either side may hold.", "The cut breaks 10.2 Mg–O (1.97 Å) and 3.4 Zn–O (1.99 Å) bonds per nm², for the two new faces together.", "The slab's two sides differ, so its energy and stress are their means, and any pair of numbers is in the order of the terminations.", "The slab is bare and stoichiometric. A learned potential (PET-OMat) chose its cut and starting positions, from which r²SCAN relaxed it, with its middle held. A reconstruction may have been missed.", "The remaining notes are on the crystal's structure and ground state.", "The gap in r²SCAN is typically 20 to 30% too narrow, by our tests."], "caution": "The crystal's structure or ground state is in some doubt; see the notes after the results.", "values": {"mean_surface_energy_J_per_m2": 1.43, "ionisation_energy_eV": [5.88, 6.35], "electron_affinity_eV": [2.51, 2.98], "ionisation_energy_hse06_eV": [6.67, 7.11], "electron_affinity_hse06_eV": [2.22, 2.66], "filled_surface_states_above_valence_top_eV": 0.53, "mean_tensile_surface_stress_averaged_over_directions_N_per_m": -0.7, "outer_atoms_move_out_from_slab_middle_A": [{"O": -0.03, "Mg": -0.15}, {"Zn": -0.24, "Mg": -0.12, "O": -0.05}]}, "structure": {"cell": {"a": 4.557}, "sites": [["Mg", "3c", 0, 0.5, 0.5], ["Zn", "1a", 0, 0, 0], ["O", "4e", 0.2518, 0.2518, 0.2518]], "relaxed_in": "r²SCAN", "starting_structure": "a calculated one from the Alexandria database", "slab": {"atoms": 48, "thickness_A": 19.3, "surface_cell": {"a": 4.56, "b": 6.45, "gamma": 90.0}}}, "ground_state": {"method": "r²SCAN", "program": "dft", "energy_above_hull_meV_per_atom": 107, "magnetic_order": "none"}, "notes_on_the_results": {"notes": ["The remaining notes are on the crystal's structure and ground state.", "Another structure of this formula, one from the Materials Project in space group Pm-3m, lies 85 meV per atom below the crystal."]}, "run_times": {"this_property": ["The learned potential PET-OMat, first guess at the structure, which DFT may not use (8 atoms): 8 s on 4 vCPUs (AMD EPYC).", "The learned potential PET-OMat, screening and relaxations of candidate slabs, 3 runs (at most 128 atoms): from 75 s (1 face) to 4.8 min (9 faces) on 16 vCPUs, summing to 7.4 min.", "r²SCAN single point, 14 runs (cell with vacuum): from 8 s (40 atoms, 6 k-points) to 2.2 min (72 atoms, 63 k-points) on 16 vCPUs, summing to 9.6 min.", "r²SCAN single point, 8 runs: from 6 s (8 atoms, 160 k-points) to 1.9 min (8 atoms, 2,205 k-points) on 4 vCPUs (Intel Xeon), summing to 4.3 min.", "r²SCAN relaxation in a fixed cell, 8 runs (cell with vacuum): from 15 s (32 atoms, 12 k-points, 4 steps) to 84 s (128 atoms, 4 k-points, 5 steps) on 16 vCPUs (Intel Xeon), summing to 6.4 min.", "r²SCAN single point with band energies, 4 runs (cell with vacuum): from 61 s (48 atoms, 20 k-points, bands at 22 k-points) to 1.9 min (72 atoms, 12 k-points, bands at 20 k-points) on 16 vCPUs, summing to 5.9 min.", "r²SCAN single point with band energies, 2 runs (8 atoms, bands at 1 k-point): 5 s (54 k-points) and 5 s (5×5×5 k-mesh) on 4 vCPUs (Intel Xeon).", "HSE06 single point with band energies (8 atoms, 54 k-points, bands at 1 k-point): 5 s on 16 vCPUs (AMD EPYC).", "HSE06 single point, 4 runs (cell with vacuum): from 40 s (32 atoms, 6 k-points) to 3.6 min (80 atoms, 4 k-points) on 16 vCPUs (Intel Xeon), summing to 6.2 min.", "Together these used 9.8 vCPU-hours.", "These runs were for 5 cuts of its faces together."]}}